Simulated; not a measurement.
{"formula": "Ca4Mg3Cu2", "space_group": "C2/m", "property": "plasma frequency and Fermi velocity", "method": {"name": "r²SCAN", "program": "The DFT code and BoltzTraP2 26.3.1", "known_error": "In our tests on 28 metals, its plasma frequencies missed the measured ones by 13% in the median and were mostly too high, most of all in the magnets Fe and FeSn, at 1.7 and 2.6 times the measured."}, "notes": ["BoltzTraP2 interpolated the bands from 5503 irreducible k-points. The sums over the Fermi surface are at 300 K, without spin–orbit coupling. The plasma frequency is Drude's, unscreened. All electrons are taken to have one mean free path λ, which isn't calculated. Correlations that make electrons heavier are left out."], "structure": {"cell": {"a": 15.215, "b": 4.066, "c": 8.484, "beta": 105.48}, "sites": [["Ca", "4i", 0.3018, 0, 0.8132], ["Ca", "4i", 0.4256, 0, 0.2675], ["Mg", "2a", 0, 0, 0], ["Mg", "4i", 0.1027, 0, 0.4301], ["Cu", "4i", 0.2824, 0, 0.4566]], "relaxed_in": "r²SCAN", "starting_structure": "a calculated one from the Alexandria database"}, "values": {"plasma_frequency_eV": 3.94, "rms_fermi_velocity_1e5_m_per_s": 5.09, "resistivity_times_mean_free_path_1e-16_ohm_m2": 17.4, "lowest_plasma_frequency_eV": 3.32, "highest_plasma_frequency_eV": 4.28, "resistivity_times_mean_free_path_along_best_axis_1e-16_ohm_m2": 15.2, "resistivity_times_mean_free_path_along_worst_axis_1e-16_ohm_m2": 22.8}, "ground_state": {"method": "r²SCAN", "program": "dft", "energy_above_hull_meV_per_atom": 42, "magnetic_order": "none"}, "notes_on_the_results": {"notes": ["The plasma frequency is 4.28 eV along b, 4.17 at 18° from the normal to the bc plane and 3.32 at 18° from c, with a root mean square of 3.94. On their own k-mesh, these sums have 0.65 states per eV and atom at the Fermi level.", "The resistivity times λ is 15.2 × 10⁻¹⁶ Ω m² along b, 16.0 at 15° from the normal to the bc plane and 22.8 at 15° from c, with a harmonic mean of 17.4."]}, "run_times": {"this_property": ["r²SCAN single point with band energies, 13 runs (9 atoms, 200 k-points): from 10 s (bands at 82 k-points) to 36 s (bands at 1,376 k-points) on 16 vCPUs, summing to 4.7 min.", "BoltzTraP2, band interpolation and Boltzmann transport, 4 runs (9 atoms, 7 bands): from 5 s (82 irreducible k-points) to 18 s (1,968 irreducible k-points) on 4 vCPUs (AMD EPYC), summing to 34 s.", "BoltzTraP2, band interpolation and Boltzmann transport (9 atoms, 7 bands, 5,503 irreducible k-points): 2.2 min on 32 vCPUs (AMD EPYC).", "Together these used 2.5 vCPU-hours."]}}